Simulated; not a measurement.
{"formula": "Cu6AgAu5", "space_group": "Cmmm", "property": "Mössbauer parameters", "of": {"nucleus": "197Au"}, "method": {"name": "r²SCAN", "program": "dft", "known_error": "Those of linear gold(I) were 11 to 38% too small, and those of square-planar gold(III) up to 1.9 mm/s off, most of all where the measured one is near zero."}, "notes": ["Spin–orbit coupling is left out, which can move the gradients at and beside Au. In our tests it moved some heavy elements' by next to nothing, and Bi's in Bi₂Se₃ by over half."], "caution": "Some of these results are doubtful; see the notes after them.", "values": {"sites": {"Au1": {"isomer_shift_mm_per_s": null, "quadrupole_splitting_mm_per_s": 0.6, "Vzz_1e21_V_per_m2": 5.65, "asymmetry": 0.03, "Vzz_axis": "along c"}, "Au2": {"isomer_shift_mm_per_s": null, "quadrupole_splitting_mm_per_s": 0.41, "Vzz_1e21_V_per_m2": 3.81, "asymmetry": 0.14, "Vzz_axis": "along c"}, "Au3": {"isomer_shift_mm_per_s": null, "quadrupole_splitting_mm_per_s": 0.53, "Vzz_1e21_V_per_m2": 5.01, "asymmetry": 0.06, "Vzz_axis": "along c"}}}, "structure": {"cell": {"a": 4.058, "b": 12.176, "c": 7.046}, "sites": [["Cu", "4k", 0, 0, 0.2506], ["Cu", "8n", 0, 0.3323, 0.2499], ["Ag", "2b", 0.5, 0, 0], ["Au", "2c", 0.5, 0, 0.5], ["Au", "4i", 0, 0.1651, 0], ["Au", "4j", 0, 0.1662, 0.5]], "relaxed_in": "r²SCAN", "starting_structure": "a calculated one from the Alexandria database"}, "ground_state": {"method": "r²SCAN", "program": "dft", "energy_above_hull_meV_per_atom": 21, "magnetic_order": "none"}, "notes_on_the_results": {"notes": ["The parameters are for atoms at rest. Velocities are for the γ ray of 77.3 keV. The splitting has the sign of eQVzz, for the ground level's tabulated quadrupole moment Q of +547 mb (Stone, IAEA, INDC(NDS)-0833, 2021). A site's number counts its element's sites in the structure's order.", "At Au1 the isomer shift comes out as +1.54 mm/s.", "At Au1, a coarser mesh of k-points changes the quadrupole splitting by 0.03 mm/s.", "At Au2 the isomer shift comes out as +1.93 mm/s.", "At Au3 the isomer shift comes out as +1.52 mm/s.", "By Löwdin's projections in the DFT code, Au1's d orbitals hold 9.76 electrons, and dxy + dx²−y² − (dxz + dyz)/2 − dz² is −0.01, with z along the axis of Vzz; Au2's d orbitals hold 9.76 electrons, and dxy + dx²−y² − (dxz + dyz)/2 − dz² is −0.01, with z along the axis of Vzz; Au3's d orbitals hold 9.76 electrons, and dxy + dx²−y² − (dxz + dyz)/2 − dz² is −0.01, with z along the axis of Vzz. These counts move charge from anions to cations, so they compare only between sites with like neighbours, and to about 0.03 electron. A positive imbalance makes Vzz more positive, but uneven p orbitals, which aren't counted, often outweigh it.", "The isomer shift is against a source in Pt, from the density at the nucleus by a straight line that is fitted to the measured shifts of 12 sites. It misses those by nearly a fifth of their range, so the shift isn't given as a value.", "The remaining notes are on the crystal's structure and ground state.", "The crystal's relaxation began in space group P2/m with 12 atoms in the primitive cell, and ended within 0.03 Å of the higher symmetry of space group Cmmm."]}, "run_times": {"this_property": ["r²SCAN single point with electric field gradients (12 atoms, 1,120 k-points): 2.4 min on 4 vCPUs (Intel Xeon).", "r²SCAN single point with electric field gradients on a coarser k-mesh as a check (12 atoms, 480 k-points): 1.7 min on 4 vCPUs (Intel Xeon).", "r²SCAN single point (12 atoms, 480 k-points): 54 s on 4 vCPUs (Intel Xeon).", "Together these used 20 vCPU-minutes."]}}